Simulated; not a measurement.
{"formula": "Zr9Mo4B", "space_group": "P6_3/mmc", "property": "relaxed structure and formation energy", "method": {"name": "r²SCAN", "program": "dft", "known_error": "On alloys and other crystals with few anions or none in our tests, it missed measured formation enthalpies by 0.05 eV per atom and volumes by 1.5% on average. Its competing phases and elements may have used one too. Put on one zero, their energies agreed within 0.13 meV per atom in nine of ten, but about one magnetic run in fifty ended in another state."}, "notes": ["A learned potential took the relaxation's first steps, and DFT finished it. No distortion of lower symmetry was looked for, except any that an order of spins or orbitals brings, so the crystal may be unstable against one.", "The hull is built from a list of measured and predicted phases of these elements, in the same method. Most of those were relaxed by a learned potential and then loosely by DFT, which in a few left the potential's cell as it was.", "In our tests the cohesive energies of 22 transition metals missed by 0.4 eV per atom on average, and a compound carries its elements' errors in proportion.", "The states at the Fermi level are averaged over about 0.1 eV.", "A label such as Zr1 counts that element's sites, in the structure's order.", "The formation energy is relative to ω-Zr (lower in r²SCAN than its usual form), bcc Mo and α-rhombohedral B.", "Our list of phases has no other structure of this formula, so none was compared."], "structure": {"cell": {"a": 8.635, "c": 8.569}, "sites": [["Zr", "6h", 0.5399, 0.0798, 0.25], ["Zr", "12k", 0.2032, 0.4064, 0.0558], ["Mo", "2a", 0, 0, 0], ["Mo", "6h", 0.8907, 0.7814, 0.25], ["B", "2c", "1/3", "2/3", 0.25]], "relaxed_in": "r²SCAN", "before_relaxation": {"source": "a calculated one from the Materials Project", "space_group": "P6_3/mmc", "cell": {"a": 8.642, "c": 8.613}, "sites": [["Zr", "6h", 0.5385, 0.077, 0.25], ["Zr", "12k", 0.2031, 0.4062, 0.0561], ["Mo", "2a", 0, 0, 0], ["Mo", "6h", 0.8899, 0.7798, 0.25], ["B", "2c", "1/3", "2/3", 0.25]]}}, "values": {"formation_energy_eV_per_atom": -0.134, "energy_above_hull_meV_per_atom": 35, "cohesive_energy_eV_per_atom": 5.84, "band_gap_eV": 0.0, "states_at_fermi_level_per_eV_per_atom": 0.71, "unenhanced_sommerfeld_coefficient_mJ_per_K2_per_mol_of_atoms": 1.67, "density_g_per_cm3": 7.3, "volume_Å3_per_atom": 19.76, "magnetic_order": "none", "dimensions_of_bonding": 3, "is_polar": false, "nearest_neighbours_Å": {"Zr–B": 2.56, "Mo–Mo": 2.7, "Zr–Mo": 2.91}, "neighbours": {"Zr1": "2 Mo at 2.91 Å, 1 B at 3.09 Å and 10 Zr (4 at 3.18, 4 at 3.25 and 2 at 3.29 Å)", "Zr2": "1 B at 2.56 Å, 4 Mo (1 at 2.97, 1 at 3.08 and 2 at 3.12 Å) and 9 Zr at 3.18 to 3.37 Å", "Mo1": "6 Mo at 2.70 Å and 6 Zr at 3.08 Å [icosahedron]", "Mo2": "4 Mo (2 at 2.70 and 2 at 2.83 Å) and 8 Zr (2 at 2.91, 2 at 2.97 and 4 at 3.12 Å) [icosahedron]", "B": "9 Zr (6 at 2.56 and 3 at 3.09 Å)"}, "lowest_mixture_of_other_formulas": [{"formula": "Zr", "share_of_atoms": 0.464}, {"formula": "ZrMo2", "space_group": "Fd-3m", "share_of_atoms": 0.429, "formation_energy_eV_per_atom": -0.13, "structure_is_from": "the Materials Project"}, {"formula": "ZrB2", "space_group": "P6/mmm", "share_of_atoms": 0.107, "formation_energy_eV_per_atom": -1.063, "structure_is_from": "the Materials Project"}], "energy_above_that_mixture_meV_per_atom": 35}, "notes_on_the_results": {"notes": ["The relaxed crystal is itself among the listed phases, one from the Materials Project, and the Materials Project or the COD lists a sample in its space group.", "No lower state came from starting with parallel or opposed spins."]}, "run_times": {"relaxation_and_ground_state": ["r²SCAN single point, 2 runs (28 atoms): 19 s (4×4×4 k-mesh, light settings) and 39 s (3×3×3 k-mesh, spin-polarised) on 4 vCPUs (AMD EPYC).", "r²SCAN single point, 9 runs: from 15 s (28 atoms, 4×4×4 k-mesh, spin-polarised, light settings) to 68 s (56 atoms, 32 k-points, spin-polarised, light settings) on 16 vCPUs (AMD EPYC), summing to 4.3 min.", "r²SCAN relaxation (28 atoms, 5×5×5 k-mesh, 5 steps): 22 s on 16 vCPUs (AMD EPYC).", "r²SCAN single point with band energies (28 atoms, 5×5×5 k-mesh, bands at 58 k-points): 29 s on 16 vCPUs (AMD EPYC).", "Together these used 86 vCPU-minutes."]}}